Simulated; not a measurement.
{"formula": "ScNbS4", "space_group": "C2/m", "property": "Seebeck coefficient against doping and temperature", "of": {"carriers": "holes"}, "method": {"name": "Boltzmann equation at a constant relaxation time, on HSE06's bands with spin–orbit coupling, as our own script fitted them to its levels and r²SCAN's", "program": "The DFT code and BoltzTraP2 26.3.1", "known_error": "In our tests on five undoped semimetals at 300 K, it had the wrong sign in two, and missed the measured coefficients by 8 to 79 μV/K, while it gave another, Fe₂VAl, a false gap of about 1 eV. In later tests with the DFT code on ScAs and WSi₂, whose bands overlap by over 1 eV, it had the right signs, and missed their small coefficients by up to 7 μV/K. In our tests on 16 doped crystals with gaps under 1 eV in r²SCAN, it missed 66 measured coefficients by 20 μV/K in the median, and nine in ten by under 70."}, "notes": ["BoltzTraP2 interpolated the bands from 477 k-points that symmetry leaves distinct, and misses further points near the edges by about 2 meV.", "The undoped values hang on the gap, and the coefficient above all on the assumption that electrons and holes have the same relaxation time. At 300 K they hold only for a perfect crystal, since a real one's defects can outnumber so few carriers.", "Each mass is that of one parabolic band with as many holes and the same conductivity or Seebeck coefficient. Those are of the holes alone, and count the undoped crystal's own among them.", "The values without an axis are for grains of all orientations side by side. In so low a symmetry the axes are the conductivity's principal ones, which are found anew at each doping and temperature.", "While one sign of carrier conducts, the coefficient depends on how the relaxation time changes with energy, and not on its length. The second set of values has scattering in proportion to the density of states, which in doped crystals missed measurements by more, nearly always falling short, and sometimes had the wrong sign.", "Doping only moves the Fermi level in the static crystal's bands, which is crude at 10²¹ per cm³. Phonon drag and polarons are left out, and whether the crystal can be so doped or so heated isn't calculated."], "caution": "Some of these results are doubtful; see the notes after them.", "values": {"net_doping_per_cm3": [1e+18, 1e+19, 1e+20, 1e+21], "seebeck_coefficient_microvolt_per_K": {"300 K": [539, 346, 159, 45], "600 K": [5, 324, 235, 87], "900 K": [-28, 53, 257, 122]}, "seebeck_coefficient_with_scattering_by_density_of_states_microvolt_per_K": {"300 K": [457, 282, 126, 16], "600 K": [-156, 173, 187, 43], "900 K": [-107, -56, 179, 70]}, "seebeck_coefficient_by_axis_microvolt_per_K": {"best conducting": {"300 K": [528, 331, 141, 27], "600 K": [-297, 378, 208, 57], "900 K": [-243, -188, 246, 86]}, "second": {"300 K": [570, 395, 206, 53], "600 K": [337, 140, 273, 101], "900 K": [258, 289, 223, 138]}, "third": {"300 K": [586, 393, 201, 66], "600 K": [288, 430, 287, 118], "900 K": [323, 345, 331, 155]}}, "conductivity_over_relaxation_time_1e18_per_ohm_m_s": {"300 K": [0.046, 0.46, 4.6, 41], "600 K": [0.32, 0.53, 4.4, 40], "900 K": [1.8, 1.8, 4.5, 39]}, "conductivity_over_relaxation_time_by_axis_1e18_per_ohm_m_s": {"best conducting": {"300 K": [0.11, 1.1, 9.8, 54], "600 K": [0.49, 0.95, 8.2, 52], "900 K": [3.1, 2.7, 7.1, 47]}, "second": {"300 K": [0.019, 0.19, 2.2, 37], "600 K": [0.36, 0.42, 2.9, 37], "900 K": [1.6, 1.9, 3.7, 36]}, "third": {"300 K": [0.014, 0.14, 1.7, 31], "600 K": [0.1, 0.24, 2.2, 33], "900 K": [0.61, 0.72, 2.8, 34]}}, "undoped_seebeck_coefficient_microvolt_per_K": {"300 K": -139, "600 K": -64, "900 K": -37}, "undoped_seebeck_coefficient_with_scattering_by_density_of_states_microvolt_per_K": {"300 K": -436, "600 K": -190, "900 K": -112}, "undoped_seebeck_coefficient_by_axis_microvolt_per_K": {"best conducting": {"300 K": -567, "600 K": -332, "900 K": -248}, "second": {"300 K": 427, "600 K": 297, "900 K": 254}, "third": {"300 K": -13, "600 K": 250, "900 K": 320}}, "undoped_conductivity_over_relaxation_time_1e18_per_ohm_m_s": {"300 K": 0.0046, "600 K": 0.32, "900 K": 1.8}, "undoped_conductivity_over_relaxation_time_by_axis_1e18_per_ohm_m_s": {"best conducting": {"300 K": 0.0073, "600 K": 0.55, "900 K": 3.1}, "second": {"300 K": 0.0052, "600 K": 0.32, "900 K": 1.5}, "third": {"300 K": 0.0013, "600 K": 0.098, "900 K": 0.6}}, "undoped_carriers_of_each_sign_per_cm3": {"300 K": 3.6e+16, "600 K": 2.9e+18, "900 K": 1.8e+19}, "fermi_level_below_the_valence_band_top_eV": {"300 K": [-0.09, -0.03, 0.05, 0.25], "600 K": [-0.18, -0.12, 0.01, 0.24], "900 K": [-0.19, -0.17, -0.04, 0.22]}, "conductivity_mass_in_electron_masses": {"300 K": [0.61, 0.61, 0.62, 0.69], "600 K": [0.63, 0.63, 0.64, 0.7], "900 K": [0.66, 0.66, 0.66, 0.72]}, "seebeck_mass_in_electron_masses": {"300 K": [1.5, 1.5, 1.4, 1.5], "600 K": [1.4, 1.4, 1.4, 1.5], "900 K": [1.4, 1.4, 1.4, 1.5]}, "highest_power_factor_over_relaxation_time_1e10_W_per_m_K2_s": {"300 K": 12, "600 K": 31, "900 K": 58}, "doping_at_that_power_factor_per_cm3": {"300 K": 1e+20, "600 K": 4e+20, "900 K": 1e+21}, "seebeck_coefficient_at_that_power_factor_microvolt_per_K": {"300 K": 148, "600 K": 127, "900 K": 122}, "gap_of_these_bands_eV": 0.32}, "structure": {"cell": {"a": 13.067, "b": 3.547, "c": 6.202, "beta": 118.35}, "sites": [["Sc", "2a", 0, 0, 0], ["Nb", "2d", 0, 0.5, 0.5], ["S", "4i", 0.1253, 0, 0.7814], ["S", "4i", 0.3767, 0, 0.6943]], "relaxed_in": "r²SCAN+rVV10", "starting_structure": "a calculated one from the Alexandria database"}, "ground_state": {"method": "r²SCAN+rVV10", "program": "dft", "energy_above_hull_meV_per_atom": 78, "magnetic_order": "none"}, "notes_on_the_results": {"notes": ["The bands are r²SCAN's, corrected by a fit to HSE06's own levels at 87 k-points. Near the edges the fit misses a point that is left out of it by about 7 meV, on average.", "The bands have a gap of 0.32 eV, against a gap of 0.01 eV in r²SCAN with spin–orbit coupling.", "Within 0.3 eV of their top, the valence bands have maxima at Γ (one valley), at Γ (one valley, 0.06 eV lower) and at Γ (one valley, 0.24 eV lower).", "If the real crystal has a gap, even HSE06 may leave it too narrow or closed, since the structure was relaxed without one, which can move the bonds that set it.", "The undoped crystal's own electrons and holes change the coefficient by 10 μV/K or more up to 10¹⁹ per cm³ at 600 K and up to 10²⁰ at 900 K, and the second set's often at heavier doping and lower temperature too. Those values, of which some even have their sign reversed, hang on the gap, and on giving electrons and holes the same relaxation time.", "The highest power factor is sought among the dopings of 10¹⁷ to 10²¹ per cm³ that give the coefficient the carriers' own sign, and leave the Fermi level within 0.5 eV of the gap. At 900 K it is still rising at one of those limits.", "The remaining notes are on the crystal's structure and ground state.", "The ground state's bands, in r²SCAN+rVV10, touch or overlap only slightly, and that functional can close a real gap."]}, "run_times": {"this_property": ["r²SCAN single point, 2 runs (6 atoms): 5 s (64 k-points) and 18 s (768 k-points) on 4 vCPUs (AMD EPYC).", "r²SCAN single point with band energies, 2 runs (6 atoms, 384 k-points): 10 s (bands at 483 k-points) and 21 s (bands at 1,711 k-points) on 16 vCPUs (AMD EPYC).", "r²SCAN single point with band energies (6 atoms, 384 k-points, bands at 13 k-points): 11 s on 4 vCPUs (AMD EPYC).", "r²SCAN+SOC single point with band energies, 7 runs (6 atoms, 432 k-points): from 10 s (bands at 4 k-points) to 31 s (bands at 129 k-points) on 16 vCPUs (Intel Xeon), summing to 2.2 min.", "Gaussian-process model of a hybrid's correction to the bands, 4 runs: 1 to 2 s each on 4 vCPUs (Intel Xeon), summing to 5 s.", "HSE06+SOC single point with band energies, 3 runs (6 atoms, 72 k-points, light settings): from 38 s (bands at 19 k-points) to 96 s (bands at 24 k-points) on 16 vCPUs (Intel Xeon), summing to 3.3 min.", "BoltzTraP2, band interpolation and Boltzmann transport (6 atoms, 6 bands, 477 irreducible k-points): 6 s on 4 vCPUs (Intel Xeon).", "BoltzTraP2, band interpolation and search for valleys (6 atoms, 6 bands, 477 irreducible k-points): 4 s on 4 vCPUs (Intel Xeon).", "Together these used 1.7 vCPU-hours."]}}